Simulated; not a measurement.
{"title": "A matched pair for the selective deposition of B-doped Si or SiGe: B₂H₆, with no inhibitor, on bare Si and on Al₂O₃", "precursor": "B₂H₆ [diborane]", "series": ["Selective deposition: each precursor, with no inhibitor, on two surfaces. The first is bare Si(100), with buckled dimers (p(2×2)), and the second is amorphous Al₂O₃ with 7.2 OH per nm²", "Selective deposition: B₂H₆ [diborane], with no inhibitor, on two surfaces. The first is bare Si(100), with buckled dimers (p(2×2)), and the second is each member in turn"], "method": "Plane-wave PAW DFT, on periodic slabs. Learned potentials quenched any glass and proposed the poses and paths, and r²SCAN+rVV10 refined the lowest, so it gives the structures, bond lengths and charges. The other functionals' energies are single points on those structures, with hybrids only where the slab has a gap. A lower pose or path may exist, and only a few sorts of first reaction were searched.", "known_errors": "Such calculations failed our test of whether they predict a measured selectivity. A kinetic rule, which we fixed beforehand, turned their energies into a call of growth on one surface, on the other, or with no selectivity. It was right for 22 of 50 published cases (44%), where always saying “no selectivity” is right for 25. Of the 25 selective cases it got 6 and had 3 backwards, and it called 9 of the other 25 selective. Where all the functionals agreed it was right for 19 of 38. On 24 further cases it got 11, as does that same guess. This tests the slabs, the energies and that rule together, and says nothing of any one energy's accuracy. The simpler comparisons of rates that are given here weren't tested themselves, and neither they nor the methods' agreement should be read as a forecast of whether or where a film grows. Each surface is one small, ideal patch, which is taken to stay as it is. A rate is that of the most reactive site that was found, however scarce, so a face with few such sites can seem as reactive as one with many. Steps, grain boundaries, dirt, later reactions, the precursor's decomposition in the gas and the growth of nuclei are left out, so a ratio of first steps' rates isn't a film's selectivity. This method's transition states missed our check against measurements: r²SCAN+rVV10 put 18 of 19, mostly of small molecules on silicon and metals, lower against the gas than experiments do, and was off by 0.38 eV on average (76% of their mean size, or 3.7 decades in a rate at 250 °C), and rev-vdW-DF2 by 0.30 eV (59%). A second check judged r²SCAN+rVV10's mean errors by pass marks that we fixed beforehand. Its measurements are mostly of small molecules, and its desorptions mostly of weakly bound ones, near 200 K. The 55 free-energy barriers to desorption from metals were 22% off, mostly too high, which passes, but is no better than guessing one value for all (rev-vdW-DF2 was 30% off, mostly too low, and misses). Without Au and Ag r²SCAN+rVV10's error is 32%, which would miss. The 31 on bare oxides and graphite were 18% off, which passes (rev-vdW-DF2 was 29% off, and misses). The 20 prefactors of desorption were 1.5 decades off, mostly too high, which only just passes, but is no better than guessing one value for all. The 16 free-energy barriers to a first reaction on metals were 26% off, mostly too low, which misses (rev-vdW-DF2 was 26% off, mostly too low, and misses). The 14 free-energy barriers to a layer's decomposition on metals were 51% off, mostly too high, which misses, and is no better than guessing one value for all (rev-vdW-DF2 was 50% off, and misses). The worst was four times too high, in a perfect layer that left its fragments no free site, and 3 more layers gave no value. The 10 chances that a precursor reacts at a collision were 4.2 decades off, too high in 8, which misses, and is no better than guessing one value for all (rev-vdW-DF2 was 4.0 decades off, too high in 8, and misses). About half of those references are our estimates from the dose that saturates a face, whereas the calculation is for its best site. The 12 chances that H₂ or CH₄ reacts at a collision with a metal were 1.6 decades off, too high in 12, which passes (rev-vdW-DF2 was 1.0 decades off, too high in 10, and passes). The 43 full layers' densities were 27% off, which misses. On metals the outcome was right for 42 of 43 molecules that react on heating, and 18 of 27 that leave whole, which misses. Another 5 of its slowest cases hadn't ended. No rate was checked for a precursor of Mo, Ru or Hf, on a native oxide, or for any precursor on a layer. The Al₂O₃ slab isn't in its lowest form. The values here count from the slab as it was prepared, unless they say otherwise.", "definitions": "Energies are electronic ones, in eV, with no zero-point term. A binding energy, a top and a reaction energy count from the surface and the molecule apart, and are negative where they lie lower. A reaction's top is its highest saddle, or what stands in for one, and its products may lie higher still. Its barrier is that top above the whole molecule's bound state, as it's given. No barrier was searched between that state and the gas or a path's start, so the desorption barrier is taken as the binding's size. A reaction's values are those of the site where its path was followed, and its product may lie lower at another. A table of the fastest reaction's rates takes each method's own fastest at each temperature. A star marks what is bound to the surface, and ·H a molecule or ligand that has taken up a hydrogen.", "rates": {"about": "Rates are by transition-state theory, from each named method's energies on r²SCAN+rVV10's structures, with a value for each temperature. The spread is the range of the methods' logarithms. rev-vdW-DF2 and optB88-vdW are close kin, so their agreement shows little. Gases are ideal, with their translation, rigid rotation, symmetry number and spin. Calculated vibrations are r²SCAN+rVV10's harmonic ones, of the whole molecule and of the surface's light atoms that it engages. A small imaginary one counts as real, and any under 50 cm⁻¹ is raised to that. Estimated vibrations come from a rule of ours, which turns a gas's rigid motions into soft vibrations and is fitted to calculated ones, so their prefactors are only typical ones. On 919 calculated states, most of them outside that fit, it misses the free energy's thermal part by 12% on average (about 13-fold in a rate at 280 °C), and by far more with bulky ligands, so it's shifted to match a like calculated state where there is one. Every site is taken to cover 0.2 nm², to match the calculated one, to ignore its neighbours and to trap each molecule that strikes it while it's empty. Desorption follows from that by detailed balance. “At once” marks a constant over kT/h, about 10¹³ s⁻¹, where this theory fails and no spread is given. A reaction's rate is how fast an unreacted site is converted for good, if that were its only reaction. A product can fall back until its by-product leaves, or until a further step uses it up, which is assumed to take a second. Only the time that a site spends unreacted is counted, so a rate can exceed that step's. The rate includes the wait for a molecule, so it can't exceed the collisions, and methods that all reach that limit may still differ on the barrier. Tunnelling, other conformers and a weakly bound molecule's free gliding are left out, so the spread isn't the whole error. These are single steps on an ideal face, and not rates of growth.", "celsius": [400, 500, 600], "pressures_Pa": {"precursor": 10}}, "surfaces": {"bare Si": {"is": "bare Si(100), with buckled dimers (p(2×2))", "note": "The p(2×2) buckling stands in for the real face's closely related c(4×2).", "slab's_band_edges_from_the_vacuum_eV": {"r²SCAN+rVV10": {"highest_filled": -5.35, "lowest_empty": -4.9}, "HSE06-D3(BJ)": {"highest_filled": -5.51, "lowest_empty": -4.7}}}, "Al₂O₃": {"is": "amorphous Al₂O₃ with 7.2 OH per nm²", "note": "This is one patch of 1.1 nm² of one glass, whose sites differ from each other and from other patches'.", "slab's_band_edges_from_the_vacuum_eV": {"r²SCAN+rVV10": {"highest_filled": -6.72, "lowest_empty": -2.14}, "HSE06-D3(BJ)": {"highest_filled": -7.6, "lowest_empty": -1.92}}}}, "precursor_on_the_clean_surfaces": {"bare Si": {"cell": "1.18 nm², 72 atoms before the gas, 2×2 k-points and 510 eV", "doubts": ["Scissions were searched for within a row of dimers. One across the trough between two rows is given only if a pose fell that way, and its top might be lower, as one molecule's was by 0.25 eV."], "whole_molecule": {"held_by": "one of its H, which bridges to the face's Si", "shortest_distances_Å": {"its H to the face's Si": 1.87}, "its_most_stretched_bond": "B–H, by 4%", "binding_energy_eV": {"r²SCAN+rVV10": -0.42, "rev-vdW-DF2": -0.39, "optB88-vdW": -0.44, "HSE06-D3(BJ)": -0.5, "spread": "0.11 eV (26%)"}, "vibrations": "calculated", "desorption": {"log10_prefactor_per_second_at_500_C": 15.0, "log10_rate_constant_per_second": {"r²SCAN+rVV10": [12.8, 13.1, "at once"], "rev-vdW-DF2": [13.0, "at once", "at once"], "optB88-vdW": [12.7, 13.0, 13.2], "HSE06-D3(BJ)": [12.3, 12.6, 12.9], "spread": [0.7, null, null]}}}, "fastest_reaction_by_r²SCAN+rVV10_at_500_C": {"equation": "B₂H₆ → B₂H₅* + H*", "doubts": ["Some of these results are doubtful; see the notes after them."], "sort": "scission of its B–H bond", "lengths_at_its_top_Å": {"B–H, parting": 1.3, "B–Si, forming": 2.82}, "barrier_eV": {"r²SCAN+rVV10": 0.04, "rev-vdW-DF2": 0.05, "optB88-vdW": 0.07, "HSE06-D3(BJ)": 0.04, "spread": "0.03 eV"}, "top_eV": {"r²SCAN+rVV10": -0.38, "rev-vdW-DF2": -0.34, "optB88-vdW": -0.37, "HSE06-D3(BJ)": -0.46, "spread": "0.12 eV (32%)"}, "reaction_energy_eV": {"r²SCAN+rVV10": -1.95, "rev-vdW-DF2": -1.55, "optB88-vdW": -1.66, "HSE06-D3(BJ)": -1.91, "spread": "0.40 eV (21%)"}, "vibrations": "calculated", "log10_prefactor_per_second_at_500_C": 11.7, "notes_on_the_results": {"doubts": ["By r²SCAN+rVV10 at 500 °C its product mostly falls back, so its rate rests on the assumed further step, and would be higher if that is quicker.", "Its reaction energy is that of a lower form of the product, to which no way was calculated."]}}}, "Al₂O₃": {"cell": "1.11 nm², 111 atoms before the gas, 1×1 k-points and 540 eV", "doubts": ["Some of these results are doubtful; see the notes after them."], "whole_molecule": {"held_by": "no bond or hydrogen bond, going by distances", "shortest_distances_Å": {"its B to the face's O": 2.86}, "bader_charge_of_the_bound_molecule_e": -0.02, "binding_energy_eV": {"r²SCAN+rVV10": -0.53, "rev-vdW-DF2": -0.45, "optB88-vdW": -0.57, "HSE06-D3(BJ)": -0.57, "ωB97M-V": -0.56, "spread": "0.12 eV (23%)"}, "vibrations": "calculated", "desorption": {"log10_prefactor_per_second_at_500_C": 14.7, "log10_rate_constant_per_second": {"r²SCAN+rVV10": [12.0, 12.4, 12.6], "rev-vdW-DF2": [12.6, 12.9, 13.1], "optB88-vdW": [11.7, 12.1, 12.4], "HSE06-D3(BJ)": [11.7, 12.1, 12.4], "ωB97M-V": [11.8, 12.2, 12.4], "spread": [0.9, 0.8, 0.7]}}}, "fastest_reaction_by_r²SCAN+rVV10_at_500_C": {"equation": "O–H* + B₂H₆ → O–B₂H₅* + H₂ (one of its paths)", "doubts": ["Some of these results are doubtful; see the notes after them."], "sort": "exchange of its H with the face's O–H", "lengths_at_its_top_Å": {"O–H, parting": 1.76, "B–H, parting": 1.67, "H–H, forming": 0.79, "B–O, forming": 1.35}, "barrier_eV": {"r²SCAN+rVV10": 0.82, "rev-vdW-DF2": 0.76, "optB88-vdW": 0.75, "HSE06-D3(BJ)": 0.91, "ωB97M-V": 0.94, "spread": "0.19 eV (23%)"}, "top_eV": {"r²SCAN+rVV10": 0.29, "rev-vdW-DF2": 0.31, "optB88-vdW": 0.18, "HSE06-D3(BJ)": 0.34, "ωB97M-V": 0.38, "spread": "0.20 eV (69%)"}, "reaction_energy_with_the_by_product_in_the_gas_eV": {"r²SCAN+rVV10": -0.63, "rev-vdW-DF2": -0.61, "optB88-vdW": -0.71, "HSE06-D3(BJ)": -0.59, "ωB97M-V": -0.58, "spread": "0.13 eV (21%)"}, "the_same_with_the_product_settled_to_a_lower_form_which_the_rates_do_not_use_eV": {"r²SCAN+rVV10": -0.79, "rev-vdW-DF2": -0.77, "optB88-vdW": -0.87, "HSE06-D3(BJ)": -0.75, "ωB97M-V": -0.75, "spread": "0.12 eV (15%)"}, "desorption_barrier_of_the_by_product_eV": {"r²SCAN+rVV10": 0.12, "rev-vdW-DF2": 0.09, "optB88-vdW": 0.13, "HSE06-D3(BJ)": 0.12, "ωB97M-V": 0.13, "spread": "0.04 eV (33%)"}, "vibrations": "calculated", "log10_prefactor_per_second_at_500_C": 11.9, "notes_on_the_results": {"doubts": ["One of its bonds parts where no saddle was located, so its saddle is that of another stage."]}}, "other_reactions": [{"equation": "B₂H₆ → B₂H₆*, with new covalent bonds", "r²SCAN+rVV10": {"top_eV": -0.09, "reaction_energy_eV": -0.96}, "notes_on_the_results": {"doubts": ["At 500 °C its product mostly falls back."]}}, {"equation": "O–H* + B₂H₆ → O–B₂H₅* + H₂ (one of its paths)", "doubts": ["Some of these results are doubtful; see the notes after them."], "r²SCAN+rVV10": {"top_eV": 0.69, "reaction_energy_with_the_by_product_in_the_gas_eV": -1.23}, "notes_on_the_results": {"doubts": ["Its saddle is that of one stage of the reaction, and wasn't joined to the reactants and the product, so a higher one may lie on the way."]}}], "notes_on_the_results": {"doubts": ["One of the face's protons moved to, or well towards, another atom under the bound molecule. The binding includes that, and no barrier to it was searched for."]}}}, "comparison": {"about": "These are calculated steps on ideal slabs, and no forecast of whether or where a film grows, even where the methods agree. A rule that we built on such steps called 22 of 50 published cases of selective deposition rightly (44%), where always saying “no selectivity” gets 25. What follows comes from the same states as the rates above. The precursor's uptake is how often an empty site gains it for at least a second. Where the bound molecule stays that long, every collision is assumed to count, less any that a calculated saddle before that state turns back. Otherwise it's the collisions times the chance of its likeliest reaction that leaves its central atom there. It has a range where a product can fall back or carry that atom off, or where the whole molecule, if it ignored its neighbours, would fill most sites but leaves within a second, as the further step that uses that state up takes a second or no time. Where r²SCAN+rVV10 has a by-product leave within that second, its calculated exit is the further step, and gives no range.", "log10_of_the_precursor's_uptake_on_bare Si_over_that_on_Al₂O₃": {"r²SCAN+rVV10": ["1.3 to 3.5", "-0.4 to 3.6", "-1.8 to 3.1"], "rev-vdW-DF2": ["-1.3 to 4.0", "-2.8 to 3.4", "-3.9 to 3.0"], "optB88-vdW": ["-1.0 to 3.2", "-2.6 to 2.7", "-3.7 to 2.4"], "HSE06-D3(BJ)": ["1.0 to 5.0", "-0.8 to 4.4", "-2.1 to 3.8"], "spread": [2.6, 2.4, 2.1]}, "at_500_C": "By r²SCAN+rVV10, on bare Si the precursor is taken up by reacting (B₂H₆ → B₂H₅* + H*), at about 10^1 s⁻¹, or at about 10^3 s⁻¹ if that product, which can fall back, is used up at once. On bare Si that reaction may have an easier way than the one that is given, so the rate may be too low. On Al₂O₃ the precursor is taken up by reacting (O–H* + B₂H₆ → O–B₂H₅* + H₂ (one of its paths)), at about 10^0 s⁻¹, or at about 10^1 s⁻¹ if the product of another path (B₂H₆ → B₂H₆*, with new covalent bonds), which can fall back, is used up at once. On Al₂O₃ part of that reaction's way has no calculated top, so the rate may be too high. Its calculated uptake is left undecided between the two by all 4 methods."}, "run_times": {"about": "Measured hours of all the calculations that this pair draws on, most of which other records share. A card is a GPU.", "programs": ["dft", "dft", "PET-MAD-S 1.6.0", "simple-dftd3 1.7"], "r²SCAN+rVV10": {"core_hours": 133.38}, "rev-vdW-DF2": {"core_hours": 8.5}, "optB88-vdW": {"core_hours": 10.03}, "HSE06-D3(BJ)": {"core_hours": 25.72}, "ωB97M-V": {"core_hours": 45.94, "card_hours": 0.01}, "searches, and other runs": {"core_hours": 138.99, "card_hours": 0.14}}}